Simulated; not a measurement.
{"property": "core-level binding energies and their shifts (XPS)", "surface": "α-cristobalite SiO₂(101) with 2.4 OSiMe₃ and 2.4 OH per nm²", "species": "SO2 (sulfur dioxide), after a reaction on the surface. It has become CH3O2S (with CH3 from the slab, bonded to the surface's Si). Within the slab 1 Si–C bond opened.", "structure_from": "r²SCAN+rVV10 in our DFT code relaxed it, after a search with a learned potential. That search was for the whole adsorbate and met this product on the way, so other products may lie lower, and the barrier to it wasn't calculated. In that functional it lies at -1.30 eV from the clean slab and the free adsorbate.", "series": ["Core levels of the products of the adsorption of SO2 on the metals, nitrides and oxides that meet in selective deposition, changing the surface"], "slab": "The slab was cut from the bulk crystal, with two sheets of tetrahedra. Its lowest layers are held at the bulk's places, and their cut bonds are capped with H. Its top was annealed with the learned potential PET-MAD-S 1.6, and r²SCAN+rVV10 then chose among several forms. SiMe₃ took the place of H in half of the silanols. Here its cell has 66 O, 36 Si, 48 H, 12 C and S in all, on 1.63 nm², which makes 0.61 of the added species per nm². The groups are crowded, and this is one of several ways to place them.", "definition": "A binding energy is the energy that takes one electron out of that atom's core shell, with the other electrons relaxed and the nuclei held, as in the main line of an X-ray photoelectron spectrum (XPS). It counts from the clean face's vacuum level, with the substrate's own lines held where they are on the clean face, as spectra are aligned in practice. A measured spectrum counts from the sample's Fermi level, and so lies several eV lower, so it's the distances between the lines here, the substrate's included, that compare with one. A shift is this line less the other, so that a positive one is a higher binding energy. Its initial-state part is the change in the depth of the shell's Kohn–Sham level without a hole, and its final-state part is the rest, which is negative where the hole is better screened. Satellites, multiplets and vibrations are left out.", "method": "Plane-wave PAW DFT in VASP 6.6.1, in r²SCAN, HSE06 and PBEsol, all on that one structure, with a cutoff of 450 eV, real-space projectors, Gaussian smearing of 0.05 eV, the Γ point, and the Coulomb kernel cut off across the vacuum. The PAW files are O, Si_GW, H, C and S_GW. Each energy is the difference of two self-consistent total energies, with and without the hole (ΔSCF). The hole is spherical and has no spin, and the rest of the core is frozen. The runs have no spin. The electron leaves the slab. Our own classical correction turns the thin slab, with a hole in every cell, into a thick solid with one hole. It treats the hole as a charge in a layered dielectric (after Komsa and Pasquarello, Phys. Rev. Lett. 110, 095505, 2013), whose permittivity is the slab's own answer to a field in r²SCAN. With a hole the bands' fillings are held, with few or no empty bands, so VASP's warnings of too few bands and of their order are expected. The energy is minimised until a step gains under 3 meV, or for at most 16 steps (twice, if those still gain over 30), in PBEsol from the ground state's orbitals, and then in each other functional from the last one's. That aims at the state which grows out of the ground state, though where the hole pulls an empty level down, electrons can drift into it. Charges are Bader's, from critic2, and count the hole's own. They're only a rough guide to a shift, since a hole makes its atom's basin swell, and the border between two atoms of one element moves easily. So a species' gain of Bader electrons overstates what the hole draws from the slab, most of all where its atom is bonded to the surface. A bond here is a distance within about 0.4 Å of the sum of two covalent radii.", "scale": "The calculation gives only differences, so each functional is made to match one measured line of each element, which no shift depends on: S 2p3/2 at 170.2 eV in H2S gas (as given by Jolly, 1980); O 1s at 539.9 eV in H2O gas (as given by Ozaki et al., 2016); Si 2p3/2 at 107.1 eV in SiH4 gas (our estimate from the 107.3 eV that Ozaki et al., 2016 give for Si 2p, which we take for the doublet's centre); C 1s at 290.84 eV in CH4 gas (as given by Wang and Chong, 2025).", "known_errors": "Our lab check was on OH, water and small molecules on oxides, half of them on TiO₂. r²SCAN missed 14 measured shifts between two lines of one element in one sample by 0.30 eV on average, or 11% of their mean size (HSE06 by 0.31 eV and PBEsol by 0.29 eV), and by 1.1 at most, and had the right sign in 14 of the 14 of 0.2 eV or more. It missed 4 distances between lines of unlike elements by 0.34 eV on average, or 0.16% (HSE06 by 0.26 eV and PBEsol by 0.53 eV), and by 0.5 at most. That met our own marks. It had no case like this one, with such a species on this sort of substrate, so these values' errors may be larger. On the molecules by which we chose the PAW files, r²SCAN's shifts differed on average from those of all-electron PySCF, whose whole core relaxes, by 0.29 eV for S (6%; 6 molecules; 0.05 eV in the final-state part alone), 0.03 eV for O (2%; 8 molecules; 0.05 eV in the final-state part alone), 0.18 eV for Si (7%; 6 molecules; 0.11 eV in the final-state part alone) and 0.05 eV for C (1%; 10 molecules; 0.03 eV in the final-state part alone). In tests on a few insulators and semiconductors, a line moved by 0.03 eV on average and 0.16 at most with the holes twice as far apart, at the same coverage (21 holes, in PBEsol); by 0.03 eV on average and 0.10 at most with a thicker slab (9 holes, in PBEsol); by 0.01 eV on average and 0.08 at most with a finer k-mesh (15 holes, in PBEsol); by 0.03 eV on average and 0.13 at most with a cutoff of 600 eV and exact projectors (9 holes, in r²SCAN). Between our thin slabs of one compound, the distance of the substrate's own lines from each other varies by up to about 0.4 eV (0.7 in SrTiO₃). No shift of a surface species from a free molecule was checked against measurements, and such a one also has the error of the face's vacuum level. The lines are for this coverage, and include the field of the species in the other cells. In three PBEsol tests outside metals, a quarter of the coverage moved a line by 0.14 to 0.37 eV, or 14 to 27% of the species' change to the vacuum level. A line also depends on its structure: bonds 0.02 Å shorter moved one molecule's Hf 4f by 0.22 eV.", "substrate": {"about": "Its own lines are of a hole on one atom near the clean slab's middle, which is only 7 Å under its outermost atoms, moved by their initial-state shifts to the mean of that element's atoms there.", "binding_energy_eV": {"Si 2p3/2": {"r²SCAN": 107.84, "HSE06": 107.87, "PBEsol": 107.58}, "O 1s": {"r²SCAN": 537.27, "HSE06": 537.23, "PBEsol": 537.22}}, "electronic_permittivity_in_the_slab's_middle_in_r²SCAN": 2.2, "change_of_the_vacuum_level_from_the_clean_face's_in_r²SCAN_eV": 0.46}, "lines": [{"line": "S 2p3/2", "atom": "S1", "which_is": "S in O2S, bonded to 2 O, and to C of the surface", "atoms_like_it_with_itself": 1, "bond_lengths_ang": {"O": [1.47, 1.63], "surface C": [1.8]}, "height_over_the_clean_face's_outermost_heavy_atom_ang": 0.3, "binding_energy_eV": {"r²SCAN": 171.44, "HSE06": 171.59, "PBEsol": 171.24}, "shifts": [{"from": "free SO2's S bonded to 2 O", "eV": {"r²SCAN": -3.31, "HSE06": -3.38, "PBEsol": -3.3}, "initial-state_part_in_r²SCAN_eV": -1.63, "final-state_part_in_r²SCAN_eV": -1.68}], "in_r²SCAN": {"bader_charge_without_and_with_the_hole_e": [1.89, 1.46], "species'_gain_of_bader_electrons_with_the_hole": 0.56, "correction_for_the_hole's_images_already_included_eV": 2.28}}, {"line": "O 1s", "atom": "O2", "which_is": "O in O2S, bonded to S, and to Si of the surface", "atoms_like_it_with_itself": 1, "bond_lengths_ang": {"S": [1.63], "surface Si": [1.68]}, "height_over_the_clean_face's_outermost_heavy_atom_ang": -0.9, "binding_energy_eV": {"r²SCAN": 537.03, "HSE06": 536.98, "PBEsol": 537.01}, "shifts": [{"from": "the substrate's own line", "eV": {"r²SCAN": -0.24, "HSE06": -0.25, "PBEsol": -0.21}, "initial-state_part_in_r²SCAN_eV": 0.18, "final-state_part_in_r²SCAN_eV": -0.42}, {"from": "free SO2's O bonded to S", "eV": {"r²SCAN": -2.84, "HSE06": -2.87, "PBEsol": -2.92}, "initial-state_part_in_r²SCAN_eV": -1.47, "final-state_part_in_r²SCAN_eV": -1.37}], "in_r²SCAN": {"bader_charge_without_and_with_the_hole_e": [-1.43, -0.83], "species'_gain_of_bader_electrons_with_the_hole": 0.31, "correction_for_the_hole's_images_already_included_eV": 2.24}}, {"line": "O 1s", "atom": "O3", "which_is": "O in O2S, bonded to S", "atoms_like_it_with_itself": 1, "bond_lengths_ang": {"S": [1.47]}, "height_over_the_clean_face's_outermost_heavy_atom_ang": 1.0, "binding_energy_eV": {"r²SCAN": 536.05, "HSE06": 535.99, "PBEsol": 536.11}, "shifts": [{"from": "the substrate's own line", "eV": {"r²SCAN": -1.21, "HSE06": -1.23, "PBEsol": -1.11}, "initial-state_part_in_r²SCAN_eV": -0.96, "final-state_part_in_r²SCAN_eV": -0.25}, {"from": "free SO2's O bonded to S", "eV": {"r²SCAN": -3.82, "HSE06": -3.85, "PBEsol": -3.83}, "initial-state_part_in_r²SCAN_eV": -2.6, "final-state_part_in_r²SCAN_eV": -1.22}], "in_r²SCAN": {"bader_charge_without_and_with_the_hole_e": [-1.31, -0.73], "species'_gain_of_bader_electrons_with_the_hole": 0.34, "correction_for_the_hole's_images_already_included_eV": 2.3}}, {"line": "Si 2p3/2", "atom": "Si4", "which_is": "surface Si bonded to O and 2 C, and to O of the species", "atoms_like_it_with_itself": 1, "bond_lengths_ang": {"O": [1.65], "C": [1.84, 1.85], "species O": [1.68]}, "height_over_the_clean_face's_outermost_heavy_atom_ang": -1.4, "binding_energy_eV": {"r²SCAN": 106.46, "HSE06": 106.47, "PBEsol": 106.33}, "shifts": [{"from": "the substrate's own line", "eV": {"r²SCAN": -1.39, "HSE06": -1.4, "PBEsol": -1.25}, "initial-state_part_in_r²SCAN_eV": -1.15, "final-state_part_in_r²SCAN_eV": -0.24}], "in_r²SCAN": {"bader_charge_without_and_with_the_hole_e": [2.99, 2.53], "correction_for_the_hole's_images_already_included_eV": 2.19}}, {"line": "C 1s", "atom": "C5", "which_is": "surface C bonded to 3 H, and to S of the species", "atoms_like_it_with_itself": 1, "bond_lengths_ang": {"H": [1.09, 1.09, 1.09], "species S": [1.8]}, "height_over_the_clean_face's_outermost_heavy_atom_ang": -0.8, "binding_energy_eV": {"r²SCAN": 289.69, "HSE06": 289.75, "PBEsol": 289.63}, "in_r²SCAN": {"bader_charge_without_and_with_the_hole_e": [-0.23, -1.17], "correction_for_the_hole's_images_already_included_eV": 2.24}}], "agreement_of_the_functionals": {"shifts_whose_sign_they_agree_on": 6, "shifts_whose_sign_they_disagree_on": 0, "their_mean_span": "0.09 eV, or 4% of the shifts' mean size"}, "clean_face's_top_atoms'_binding_energies_in_r²SCAN_eV": ["C bonded to 3 H and Si, 0.0 Å deep: 289.00", "Si bonded to O and 3 C, 1.4 Å deep: 105.70", "O bonded to H and Si, 3.3 Å deep: 537.76", "Si bonded to 4 O, 4.9 Å deep: 107.86", "O bonded to 2 Si, 2.7 Å deep: 536.72", "C bonded to 3 H and Si, 0.8 Å deep: 288.84", "C bonded to 3 H and Si, 1.9 Å deep: 288.60", "Si bonded to 4 O, 4.3 Å deep: 107.73"], "structure": {"about": "In Å, with z along the outward normal. The atoms with lines are numbered, and the rest of the species and the slab's nearest atoms follow.", "cell_ang": [[12.857, 0.0, 0.0], [-2.052, 12.692, 0.0], [0.0, 0.0, 23.0]], "atoms": ["S1 0.00 0.00 0.00", "O2 -0.69 -0.89 -1.18", "O3 -1.06 0.71 0.74", "Si4 -2.30 -0.77 -1.67", "C5 0.75 1.23 -1.08", "H -0.03 1.77 -1.61", "H 1.31 1.91 -0.44", "H 1.42 0.71 -1.77", "O -2.35 -1.73 -3.01", "C -3.38 -1.53 -0.39", "C -2.66 0.98 -2.15", "H -3.09 -2.57 -0.24", "H -3.30 -1.00 0.55", "H -2.54 1.65 -1.29", "H -4.43 -1.52 -0.71", "H -1.98 1.31 -2.94", "H -3.68 1.09 -2.52", "H 1.58 -2.00 -2.38", "H -1.17 -3.56 -2.02", "H -0.86 -3.67 -0.29", "H 1.94 -2.13 -0.65", "Si -2.09 -1.36 -4.56", "H 3.70 1.57 -1.28", "H -4.61 0.91 -0.22", "H 2.79 1.71 -3.54", "C 2.01 -2.65 -1.61", "C -0.69 -4.15 -1.25", "O -0.73 -0.50 -4.64", "O 3.08 0.80 -3.63"]}, "run_times": ["the ground state of a slab in VASP, in PBEsol and then r²SCAN and then HSE06, with its answer to a field (163 atoms): 1,120 s on 16 vCPUs (AMD EPYC).", "a core hole of a slab in VASP, in PBEsol and then r²SCAN and then HSE06, 5 runs (163 atoms): 865 to 1,590 s each on 16 vCPUs (AMD EPYC)."]}